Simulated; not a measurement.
{"formula": "NbW5", "space_group": "Cmmm", "property": "surface energy and work function", "of": {"face": "(0 1 0)", "terminations": ["half a plane of NbW, with 2 W at 1.61 Å beneath it as cut", "half a plane of NbW, with 2 W at 1.61 Å beneath it as cut"]}, "method": {"name": "r²SCAN on a slab", "program": "dft", "known_error": "In our r²SCAN tests, work functions were 0.2 eV too low on average and up to 0.7 (37 faces of 16 crystals), and five elements' mean surface energies within 21% of measurement; compounds' are untested."}, "notes": ["The surface stress is rough: in our test on one face of a metal, it went from 0.8 to 1.9 N/m with the mesh and the thickness.", "The cut leaves half of one plane on each side, and a face that ends in a whole plane can have very different values.", "The cut breaks 34.5 Nb–W (2.77 to 3.19 Å) and 34.5 W–W (2.77 to 3.22 Å) bonds per nm², for the two new faces together.", "The slab's two sides end in the same planes, but their atoms may lie differently, so its energy and stress are their means, and any pair of numbers has one for each.", "The slab is bare and stoichiometric. A learned potential (PET-OMat) chose its cut and starting positions, from which r²SCAN relaxed it, with its middle held. A reconstruction may have been missed, and no other thickness was tried.", "The values leave out spin–orbit coupling."], "structure": {"cell": {"a": 4.507, "b": 9.567, "c": 4.507}, "sites": [["Nb", "2a", 0, 0, 0], ["W", "2c", 0.5, 0, 0.5], ["W", "4i", 0, 0.3316, 0], ["W", "4j", 0, 0.1678, 0.5]], "relaxed_in": "r²SCAN", "starting_structure": "a calculated one from the Alexandria database", "slab": {"atoms": 36, "thickness_A": 14.3, "surface_cell": {"a": 4.51, "b": 9.01, "gamma": 90.0}}}, "values": {"mean_surface_energy_J_per_m2": 4.06, "work_function_eV": [3.54, 3.54], "mean_tensile_surface_stress_averaged_over_directions_N_per_m": 2.7, "outer_atoms_move_out_from_slab_middle_A": [{"Nb": -0.09, "W": -0.23}, {"Nb": -0.09, "W": -0.23}]}, "ground_state": {"method": "r²SCAN", "program": "dft", "energy_above_hull_meV_per_atom": 0, "magnetic_order": "none"}, "notes_on_the_results": {"notes": ["Another cut of this face gives 4.11 J/m², as the mean of its two sides.", "Another cut of this face gives 4.06 J/m²."]}, "run_times": {"this_property": ["The learned potential PET-OMat, first guess at the structure, which DFT may not use (6 atoms): 8 s on 4 vCPUs (Intel Xeon).", "The learned potential PET-OMat, screening and relaxations of candidate slabs, 4 runs (at most 112 atoms): from 27 s (1 face) to 1.9 min (14 faces) on 16 vCPUs, summing to 3.6 min.", "r²SCAN relaxation in a fixed cell, 6 runs (cell with vacuum): from 41 s (18 atoms, 64 k-points, 6 steps) to 2.8 min (36 atoms, 32 k-points, 8 steps) on 16 vCPUs (Intel Xeon), summing to 9.5 min.", "r²SCAN single point, 11 runs: from 11 s (6 atoms, 2,112 k-points) to 3.2 min (36 atoms, 72 k-points, cell with vacuum) on 16 vCPUs (Intel Xeon), summing to 14 min.", "r²SCAN single point (6 atoms, 2,016 k-points): 62 s on 4 vCPUs (Intel Xeon).", "Together these used 7.2 vCPU-hours.", "These runs were for 6 cuts of its faces together."]}}